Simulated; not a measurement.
{"formula": "TlAuS", "space_group": "Pmma", "property": "orbital make-up of the electronic states", "method": {"name": "r²SCAN+rVV10, with Löwdin's projections of the states", "program": "our DFT code", "known_error": "In our tests on 61 crystals, our DFT code and VASP agreed within 0.05 eV on a centre and 1 point on a share nine times in ten, but another choice of orbitals often changes a share by 10 to 60% of itself, and typically moves a centre by 0.1 eV, or by 0.3 for an early metal's d and 0.7 for a metal's p."}, "notes": ["Our DFT code projects the states on free atoms' orbitals, made orthogonal by Löwdin's method, and our own script averages over energy, so counts and shares are approximate.", "A shell's centre is the mean energy of the middle 80% of its filled states, over all its element's atoms, and its marks are the means around their 10% and 90% points. Its count includes its share of the bonds, so a formally empty shell has one too.", "Energies are from the valence-band top, and states are counted down to −12 eV, or −17 for Tl 6s, Tl 6p and S 3p. A shell may have gaps between its marks, so its centre is a mean and needn't be a level. Weight in a distant band can pull a mark far out, and the centre too.", "The shares of the highest filled and the lowest empty state are means over any states that are degenerate with them. Those within 0.3 eV can differ, since a flatter band nearby can outweigh that state.", "The rest of the states lies in shells that aren't named, such as most elements' outer s, or in no orbital, as between the atoms. Most metals' empty p shells aren't projected on, so their neighbours' counts and shares take in part of that weight.", "These states are calculated without spin–orbit coupling, which would split Au 5d and Tl 6p, and could mix or swap the make-up of the band edges.", "The remaining notes are on the crystal's structure and ground state.", "Without spin–orbit coupling, a narrow gap in r²SCAN+rVV10 of a compound of Sb, Te, Hg or Tl can be too wide as well as too narrow."], "structure": {"cell": {"a": 6.456, "b": 4.441, "c": 5.404}, "sites": [["Tl", "2e", 0.25, 0, 0.3019], ["Au", "2b", 0, 0.5, 0], ["S", "2f", 0.25, 0.5, 0.6918]], "relaxed_in": "r²SCAN+rVV10", "starting_structure": "a calculated one, made by putting other elements into a structure from the Materials Project or the Crystallography Open Database and relaxing it with the learned potential PET-OMat"}, "values": {"filled_shells": {"Tl 6s": {"electrons_per_atom": 1.9, "centre_eV": -4.98, "lower_mark_eV": -6.9, "upper_mark_eV": -1.1}, "Tl 6p": {"electrons_per_atom": 1.1, "centre_eV": null, "lower_mark_eV": null, "upper_mark_eV": -1.1}, "Au 5d": {"electrons_per_atom": 9.5, "centre_eV": -4.08, "lower_mark_eV": -5.7, "upper_mark_eV": -2.3}, "S 3p": {"electrons_per_atom": 4.6, "centre_eV": -3.12, "lower_mark_eV": -6.4, "upper_mark_eV": -0.8}}, "shares_within_0.3_eV_of_the_valence_band_top_percent": {"S 3p": 47, "Tl 6s": 21, "Au 5d": 19, "Tl 6p": 5, "the rest": 9}, "shares_within_0.3_eV_of_the_conduction_band_bottom_percent": {"Tl 6p": 90, "S 3p": 3, "Au 5d": 1, "the rest": 6}, "shares_of_the_highest_filled_state_percent": {"Tl 6s": 47, "S 3p": 19, "Au 5d": 12, "Tl 6p": 3, "the rest": 19}, "shares_of_the_lowest_empty_state_percent": {"Tl 6p": 96, "the rest": 4}}, "ground_state": {"method": "r²SCAN+rVV10", "program": "our DFT code", "energy_above_hull_meV_per_atom": 22, "magnetic_order": "none"}, "notes_on_the_results": {"notes": ["Part of Tl 6p lies far down, among the s bands, which pull its lower mark down to −10.5 eV, and can pull its centre too, which comes out at −3.86 eV, so neither is given as a value."]}, "run_times": {"this_property": ["Our DFT code, r²SCAN+rVV10 single point with density of states (6 atoms, 210 k-points, 1,170-point k-mesh for the density of states): 12 s on 16 vCPUs (Intel Xeon)."]}}